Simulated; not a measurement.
{"step": "IrF* + H* → Ir* + HF*", "face": "IrSi(011)", "about": "Part of a network of reactions for the thermal atomic layer deposition of IrSi on itself. The slab was cut from the crystal at rev-vdW-DF2's lattice (a = 5.556, b = 3.295, c = 6.265 Å), and is 7.4 Å thick, with its lowest 50% of atoms held and Si outermost. In rev-vdW-DF2 it had the lowest surface energy, by only 1 to 3%, of 38 endings of 9 low-index faces that aren't polar, each in its smallest cell, at chemical potentials midway between those of the film's equilibria with its two neighbouring solids. In rev-vdW-DF2's tests of this slab with Cl, CO and an adatom, a finer k-mesh than the energies' moved an energy of adsorption by up to 0.03 eV (1.6%), and more held layers by 0.07 eV (4.1%), where the percentages are of those energies' mean size.", "method": "Plane-wave PAW DFT in our DFT code. rev-vdW-DF2 made the structures and vibrations, from starts that learned potentials proposed, and r²SCAN+rVV10, optB88-vdW and RPBE are single points on those structures. optB88-vdW is close kin to rev-vdW-DF2, so their agreement shows little, and RPBE has no dispersion, so it binds large fragments too weakly. A star marks what is adsorbed. Each fragment is alone in its cell on a clean face, where a film that grows is crowded and rough. Energies are electronic, with no zero-point energy unless they say so. The slab is Ir48Si48, with its lowest 48 atoms held, in a cell of 1.57 nm² by 25 Å, with a dipole correction. Its k-mesh is 2×2 shifted for structures and 2×2 shifted for energies, which are extrapolated from a Gaussian smearing of 0.2 eV. Each energy had a search for lower electronic states. rev-vdW-DF2's also tested for a magnet, and the other methods have spin only where it found one. Wavenumbers are with the slab held still, so by the reduced mass the stretch of a bond to one of its atoms is too low, by up to about half where that atom is much the lighter. Reactants and products are each at their lowest found, and apart, from runs that aren't among those timed here. Atoms count as bonded within 1.22 times the sum of their covalent radii plus 0.1 Å, and hollows of different stacking aren't told apart.", "search": "The learned potential PET-MAD began 36 scans and 80 guesses with the bonds half made, and refined the lowest. Another learned potential climbed from 32 copies of the lowest tops. DFT tried 1 of the lowest paths, and a lower one may exist. Moves between sites and conformers are taken to be faster than the step. One calculator jumped between all these structures, which is the likely cause of any warning on its trajectory's energy.", "known_errors": ["Against 15 barriers of small molecules on Ru, Rh, Ir and NiAl, derived from measurements (three are those of functionals that match molecular beams, one of them RPBE), the mean absolute error was 0.41 eV (46% of the mean size) in rev-vdW-DF2, 0.50 (55%) in r²SCAN+rVV10, 0.35 (39%) in optB88-vdW and 0.16 (18%) in RPBE. On average rev-vdW-DF2 put the 7 from the gas 0.56 eV (77%) too low, the 5 splittings on the surface 0.29 eV (31%) too low and the 3 recombinations 0.28 eV (22%) too high. In rev-vdW-DF2, 29 differences between them of over 0.2 eV (0.87 on average) were 58% off, and 86% had the right sign. So rev-vdW-DF2 missed our pass mark (0.2 eV and 25%, with differences under 50% off and 85% right in sign). RPBE met it. Trends between faces are barely tested. No measured case had a halogen, a precursor or a large ligand, or was on Mo or a silicide.", "In all 26 whole reactions that were checked against tabulated enthalpies (of metal halides, carbonyls and RuO₄), all four methods put the way from the gaseous precursor to the film too far uphill, by a mean 1.6 to 1.9 eV a molecule (47% to 57% of the mean size). Their spread doesn't show this error, and how it's shared among the steps is unknown.", "A random 162 steps were searched again on PET-MAD alone, about three times as hard and from another seed. In rev-vdW-DF2 its top was over 0.1 eV lower (about 14% of a typical barrier) in 24, and that much higher in 11. Only 10 of the lower ones were converged saddles that lead to the products, and those were at most 0.5 eV lower.", "As a test of the program alone, VASP made r²SCAN+rVV10 single points on the same structures for 1099 steps of smaller fragments without spin. Its barriers differed from our DFT code's by a mean 0.004 eV (0.6% of their mean size), and by at most 0.03."], "outcome": "The top is a saddle that was converged on DFT's forces, with a negative curvature along its mode. DFT relaxations from its two sides gave the structures before and after it. Those could stop at 0.05 eV/Å, so either may be a shelf and no true minimum. It's the highest point of a path of several stages, not all of which DFT followed.", "top_above_the_reactants_eV": {"rev-vdW-DF2": 0.7, "r²SCAN+rVV10": 0.79, "optB88-vdW": 0.72, "RPBE": 0.78, "range": "0.09 eV, 12% of their mean size (0.09 eV without RPBE)"}, "reaction_energy_eV": {"rev-vdW-DF2": 0.61, "r²SCAN+rVV10": 0.79, "optB88-vdW": 0.59, "RPBE": 0.54, "range": "0.25 eV, 40% of their mean size (0.20 eV without RPBE)", "signs": "agree"}, "rates": {"about": "By transition-state theory, at kT/h over the highest in free energy of the top and the two sides, with no tunnelling, diffusion or count of equivalent paths. Where two fragments meet, a constant is per site, and is to be multiplied by both coverages. The adsorbate's atoms vibrate harmonically on a rigid slab, with imaginary modes and those under 50 cm⁻¹ raised to that, which understates the entropy of what is loosely bound.", "°C": [200, 300, 400], "forward": {"rev-vdW-DF2_zero_point_change_to_the_top_eV": -0.07, "rev-vdW-DF2_prefactor_over_the_top_at_300_°C_per_s": "1.7e+12", "log10_rate_constant_per_s": {"rev-vdW-DF2": [5.5, 6.7, 7.6], "r²SCAN+rVV10": [4.6, 5.9, 6.9], "optB88-vdW": [5.3, 6.6, 7.4], "RPBE": [4.7, 6.0, 7.0], "range": [0.9, 0.8, 0.7], "range_without_RPBE": [0.9, 0.8, 0.7]}}, "backward": {"rev-vdW-DF2_zero_point_change_to_the_top_eV": -0.12, "rev-vdW-DF2_prefactor_over_the_top_at_300_°C_per_s": "3.0e+11", "log10_rate_constant_per_s": {"rev-vdW-DF2": [11.8, 11.7, 11.7], "r²SCAN+rVV10": [12.8, 12.5, 12.4], "optB88-vdW": [11.4, 11.4, 11.4], "RPBE": [10.2, 10.4, 10.5], "range": [2.6, 2.1, 1.9], "range_without_RPBE": [1.4, 1.1, 1.0]}}}, "in_rev-vdW-DF2": {"apart": {"IrF*": "Ir to 4 Ir and 2 Si", "H*": "H to 1 Ir", "Ir*": "Ir to 4 Ir and 2 Si", "HF*": "no bond to the slab"}, "along_the_path": {"before": {"eV_against_the_top_on_the_structures_mesh": -0.46, "parting_Ir1–F2_Å": 1.95, "forming_F2–H3_Å": 3.0, "bonded": "Ir to 4 Ir and 2 Si; H to 1 Ir"}, "top": {"eV_against_the_top_on_the_structures_mesh": 0.0, "parting_Ir1–F2_Å": 2.15, "forming_F2–H3_Å": 1.28, "bonded": "Ir to 4 Ir and 2 Si; H to 1 Ir"}, "after": {"eV_against_the_top_on_the_structures_mesh": -0.17, "parting_Ir1–F2_Å": 2.42, "forming_F2–H3_Å": 0.98, "bonded": "Ir to 4 Ir and 2 Si"}}, "at_the_top": {"bonds_to_the_slab_Å": {"Ir1–Si(s)": [2.23, 2.38], "Ir1–Ir(s)": [2.63, 2.64, 2.75, 2.84], "H3–Ir(s)": [1.81]}, "own_bonds_Å": {"Ir1–F2": 2.15}, "bader_charge_e": -0.92, "bader_charges_e": {"Ir1": -0.61, "F2": -0.63, "H3": 0.33}, "work_function_eV": {"clean": 4.95, "with_it": 5.13}, "d_band_centre_of_the_bonded_atoms_when_clean_eV": -2.11, "largest_move_of_a_slab_atom_Å": 0.59, "wavenumbers_cm-1": "817i 92 126 133 155 276 439 718 1010", "structure_Å": "Ir1 0.00 0.00 0.72; F2 -1.49 -0.47 2.19; H3 -2.25 -0.46 1.16; Si(s) -0.22 0.13 -1.64; Ir(s) 1.81 1.29 -0.71; Ir(s) -2.49 -0.24 -0.62; Ir(s) -0.52 -2.20 -0.62; Ir(s) -0.78 2.34 -0.48; Si(s) 1.88 -1.18 0.45"}}, "run_times": ["a search for a fragment's poses with the learned potential PET-MAD (98 atoms): 128 s on 16 vCPUs (AMD EPYC).", "a search for a step's saddles with the learned potential PET-MAD (99 atoms): 3,270 s on 16 vCPUs (AMD EPYC).", "rev-vdW-DF2 search for a saddle and its ends in our DFT code, with the learned potential PET-MAD choosing the steps (99 atoms): 953 s on 16 vCPUs (AMD EPYC).", "rev-vdW-DF2 relaxation of a slab in our DFT code (96 atoms): 55 s on 16 vCPUs (AMD EPYC).", "rev-vdW-DF2 single point on a slab in our DFT code, with a search for lower electronic states, 3 runs (96 to 99 atoms): 29 to 284 s each on 16 vCPUs (AMD EPYC).", "r²SCAN+rVV10 single point on a slab in our DFT code, with a search for lower electronic states, 2 runs (96 to 99 atoms): 116 to 356 s each on 16 vCPUs (AMD EPYC, Intel Xeon).", "optB88-vdW single point on a slab in our DFT code, with a search for lower electronic states, 2 runs (96 to 99 atoms): 31 to 80 s each on 16 vCPUs (AMD EPYC, Intel Xeon).", "RPBE single point on a slab in our DFT code, with a search for lower electronic states, 2 runs (96 to 99 atoms): 21 to 43 s each on 16 vCPUs (AMD EPYC, Intel Xeon).", "searches for saddles and their ends with a learned potential, and not DFT (99 atoms): 20 s on one shared H100.", "rev-vdW-DF2 force constants of an adsorbate by finite differences in our DFT code (99 atoms): 748 s on 16 vCPUs (Intel Xeon)."]}